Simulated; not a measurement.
{"formula": "Sr3Co2RhO9", "space_group": "C2", "property": "band gap", "method": {"name": "HSE06, without phonons or spin–orbit coupling", "program": "dft", "known_error": "In our tests on 44 magnetic insulators of 3d metals, HSE06 missed the measured gap, mostly an edge of absorption, by 0.7 eV on average, and was usually too wide."}, "notes": ["Whether the gap is direct is judged in the zone of the magnetic cell, which is twice as large as the crystal's primitive cell and folds its bands.", "An atomic sphere holds only a third to three quarters of a 4d or 5d ion's spin.", "The remaining notes are on the crystal's structure and ground state.", "r²SCAN+U can choose the wrong magnetic order, or give one to a crystal that really has none.", "With a U, an order of the d orbitals can distort a crystal far more than it really does."], "caution": "Some of these results are doubtful; see the notes after them.", "structure": {"cell": {"a": 9.639, "b": 5.5, "c": 6.763, "beta": 90.83}, "sites": [["Sr", "2a", 0, 0, 0], ["Sr", "4c", 0.1657, 0.5013, 0.3299], ["Co", "4c", 0.1666, 0.5015, 0.8488], ["Rh", "2b", 0, 0.0045, 0.5], ["O", "2a", 0, 0.4865, 0], ["O", "4c", 0.0842, 0.7616, 0.6641], ["O", "4c", 0.088, 0.2583, 0.6585], ["O", "4c", 0.1587, 0.0027, 0.3333], ["O", "4c", 0.247, 0.2317, 0.0016]], "relaxed_in": "r²SCAN+U (U = 2.3 eV on Co)", "starting_structure": "a calculated one from the Alexandria database"}, "values": {"band_gap_eV": 0.86, "gap_type": "indirect", "least_direct_gap_eV": 0.95, "sizes_of_the_largest_moments_within_atomic_spheres_μB": {"Co": 2.9, "Rh": 1.36, "O": 0.27}}, "ground_state": {"method": "r²SCAN+U", "program": "dft", "energy_above_hull_meV_per_atom": 20, "band_gap_eV": 0.27, "magnetic_order": "antiferromagnetic", "kind_of_order_is_decided_in_this_method": false}, "notes_on_the_results": {"notes": ["HSE06 can hold up moments and open a false gap in a compound of a 4d or 5d metal that is really a metal, as many ruthenates and molybdates are.", "The remaining notes are on the crystal's structure and ground state.", "The crystal's relaxation began in space group P-3m1 with 15 atoms in the primitive cell, and didn't keep that symmetry.", "The ground state leaves out spin–orbit coupling, which is strong on Rh, and can change or remove the moments, and with them the order and any gap."]}, "run_times": {"this_property": ["HSE06 single point with band energies, 3 runs (30 atoms, 30 k-points, spin-polarised): from 2.4 min (bands at 5 k-points) to 2.6 min (bands at 7 k-points) on 16 vCPUs (AMD EPYC), summing to 7.5 min.", "PBEsol+U single point, 4 runs (30 atoms, 9 k-points, spin-polarised): 13 to 20 s each on 4 vCPUs, summing to 69 s.", "PBEsol+U search for the lowest filling of the orbitals (30 atoms, 9 k-points, spin-polarised, light settings): 3.5 min on 4 vCPUs (Intel Xeon).", "Together these used 2.3 vCPU-hours."]}}